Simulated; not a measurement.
{"formula": "Cs2HgPuBr6", "space_group": "Pmmn", "property": "Bader charges", "method": {"name": "r²SCAN+U (U = 1 eV on Pu), with Bader's analysis of the density", "program": "our DFT code", "known_error": "In our tests on over 100 crystals, our DFT code's and VASP's mean charges of an element differed by 0.01 e in the median, and by about 0.3 e at most, in perchlorates, where our DFT code's match a calculation with all the electrons."}, "notes": ["A Bader charge is not an oxidation state: in a salt it's usually smaller, and in an alloy it also counts how the atoms share the space.", "Our own script averages the atoms' charges, and gives any maximum of the density on a bond between two like atoms of a non-metal or metalloid to those atoms.", "The values leave out spin–orbit coupling.", "The remaining notes are on the crystal's structure and ground state.", "r²SCAN+U can choose the wrong magnetic order, or give one to a crystal that really has none."], "caution": "The crystal's structure or ground state is in some doubt; see the notes after the results.", "structure": {"origin_choice": 2, "cell": {"a": 7.917, "b": 11.912, "c": 9.968}, "sites": [["Cs", "4e", 0.25, 0.0231, 0.1853], ["Hg", "2a", 0.25, 0.25, 0.6679], ["Pu", "2b", 0.25, 0.75, 0.8196], ["Br", "4e", 0.25, 0.5166, 0.821], ["Br", "4f", 0.0065, 0.25, 0.3675], ["Br", "4f", 0.5026, 0.25, 0.9824]], "relaxed_in": "r²SCAN+U (U = 1 eV on Pu)", "starting_structure": "a calculated one from the Alexandria database"}, "values": {"mean_charges_e": {"Cs": 0.89, "Hg": 0.06, "Pu": 2.08, "Br": -0.65}, "mean_basin_volumes_Å3": {"Cs": 40.8, "Hg": 43.7, "Pu": 19.2, "Br": 41.3}}, "ground_state": {"method": "r²SCAN+U", "program": "our DFT code", "energy_above_hull_meV_per_atom": 129, "magnetic_order": "antiferromagnetic"}, "notes_on_the_results": {"notes": ["The basins leave out 17% of the cell, where the density is under 0.001 electrons per bohr³.", "The remaining notes are on the crystal's structure and ground state.", "The ground state's moments on plutonium are the spins alone, without the orbital moments that spin–orbit coupling brings. The real moments on plutonium, and their order, may be quite different, or they may vanish.", "The ground state's band edges weren't searched for again with spin–orbit coupling, so its gap with that may be too wide."]}, "run_times": {"this_property": ["Our DFT code, r²SCAN+U single point with Bader charges (40 atoms, 24 k-points, spin-polarised): 2.6 min on 16 vCPUs (Intel Xeon)."]}}